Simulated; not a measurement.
{"formula": "RbRa2Fe2F9", "space_group": "P1", "property": "effective masses", "method": {"name": "r²SCAN+U without spin–orbit coupling or phonons, as the bare bands' conductivity masses, averaged over each edge's carriers at 300 K", "program": "The DFT code and BoltzTraP2 26.3.1"}, "notes": ["A carrier's mass is the harmonic mean over directions.", "The distance to the next band is the least at one k-point, among the states within 0.1 eV of the edge.", "A density-of-states mass is that of one band with both spins which would hold as many carriers.", "The moments are held in their order, which a real crystal may have lost at 300 K. Another order, even of nearly the same energy, can halve or double a heavy mass.", "Values are capped at 50 mₑ. A heavier mass is only rough, and the interpolation's noise can make it far too light.", "These masses can depend strongly on the U, and with the same U two codes differed by a quarter in one of our tests. Real carriers in such a crystal may hop as small polarons, which are left out.", "Coordinates of k are in the reciprocal axes of the conventional cell.", "The remaining notes are on the crystal's structure and ground state.", "Nearly all the compounds of Ra from which the hull is built are copies of like elements' compounds, so a missing competing phase is likelier than usual.", "In our tests on five chlorides and bromides, the gap in r²SCAN with a U was up to 1.5 eV too narrow. We have tested no fluoride, whose gap may be several eV too narrow.", "r²SCAN+U can choose the wrong magnetic order, or give one to a crystal that really has none.", "With a U, an order of the d orbitals can distort a crystal far more than it really does."], "caution": "Some of these results are doubtful; see the notes after them.", "values": {"electron_mass_mₑ": 12, "electron_masses_by_direction_mₑ": {"at 7° from [1−10]": 8.9, "at 10° from [110]": 12, "at 12° from the normal to the ab plane": 17}, "electron_density_of_states_mass_mₑ": 3.2, "effective_density_of_conduction_states_at_300_K_per_cm3": 1.4e+20, "conduction_bottom_at": "Γ", "distance_to_the_next_conduction_band_of_its_spin_eV": 0.01, "distance_to_the_conduction_bottom_of_the_other_spin_eV": 0.03, "hole_mass_mₑ": "over 50", "hole_masses_by_direction_mₑ": {"at 5° from b": 40, "at 24° from a": "over 50", "normal to the ab plane": "over 50"}, "hole_density_of_states_mass_mₑ": 22, "effective_density_of_valence_states_at_300_K_per_cm3": 2.5e+21, "valence_top_at": "zone-boundary point k = (0, 0.5, −0.5)", "distance_to_the_next_valence_band_of_its_spin_eV": 1.76, "distance_to_the_valence_top_of_the_other_spin_eV": 0.06}, "structure": {"cell": {"a": 5.922, "b": 5.986, "c": 7.873, "alpha": 90.47, "beta": 112.05, "gamma": 119.06}, "sites": [["Rb", "1a", 0, 0, 0], ["Ra", "1a", 0.425, 0.2154, 0.6424], ["Ra", "1a", 0.8406, 0.4212, 0.2643], ["Fe", "1a", 0.2156, 0.6122, 0.8264], ["Fe", "1a", 0.6412, 0.822, 0.4649], ["F", "1a", 0.3846, 0.9389, 0.3226], ["F", "1a", 0.3858, 0.4315, 0.3284], ["F", "1a", 0.3872, 0.7019, 0.6297], ["F", "1a", 0.485, 0.4841, 0.9577], ["F", "1a", 0.4868, 0.0011, 0.9564], ["F", "1a", 0.898, 0.9368, 0.3276], ["F", "1a", 0.9157, 0.725, 0.6454], ["F", "1a", 0.924, 0.2265, 0.6293], ["F", "1a", 0.9686, 0.4786, 0.957]], "relaxed_in": "r²SCAN+U (U = 2.5 eV on Fe)", "starting_structure": "a guess, made by putting other elements into another crystal's structure, with its cell estimated from like compounds, by learned potentials and a fit to DFT's volumes"}, "ground_state": {"method": "r²SCAN+U", "program": "dft", "energy_above_hull_meV_per_atom": 6, "magnetic_order": "ferrimagnetic"}, "notes_on_the_results": {"notes": ["Holes, whose edge lies at the zone-boundary point k = (0, 0.5, −0.5): 40.5 mₑ at 5° from b, 320 at 24° from a and 7700 normal to the ab plane, with a harmonic mean of 110. Their density-of-states mass, that of one band with both spins which would hold as many carriers as all their valleys do, is 21.7 mₑ. At the edge's own wavevector, the next band of its spin lies 1.90 eV lower. Among the states within 0.1 eV of the edge, that vertical distance falls to about 1.76 eV. The other spin's edge lies about 0.06 eV lower.", "HSE06 puts the valence top at zone-boundary point k = (0, 0.5, 0), so the holes' masses may differ from these.", "The remaining notes are on the crystal's structure and ground state.", "The crystal's structure is within 0.1 Å of space group Cm.", "The crystal's relaxation began in space group R3m with 14 atoms in the primitive cell, and didn't keep that symmetry.", "Its opposed Fe moments are equal, as in an antiferromagnet, and it counts as ferrimagnetic only because no symmetry relates their sites."], "on_the_method": {"known_error": "We have no test on magnets or on bands as narrow as its electrons' and holes', whose masses depend strongly on the functional and the U, and whose real carriers often hop as small polarons."}}, "run_times": {"this_property": ["r²SCAN+U single point with band energies, 6 runs (14 atoms, 168 k-points, spin-polarised): from 2.7 min (bands at 1 k-point) to 6.2 min (bands at 320 k-points) on 16 vCPUs (Intel Xeon), summing to 25 min.", "BoltzTraP2, band interpolation and Boltzmann transport (14 atoms, 8 bands, 292 irreducible k-points): 8 s on 4 vCPUs (AMD EPYC).", "Together these used 6.6 vCPU-hours."]}}